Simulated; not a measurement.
{"title": "On amorphous GaF₃, one Ga atom takes 2 HCOO in exchange for the surface's halide", "sort": "ligand exchange", "process": "A model of a step in thermal atomic layer etching. Materials and reagents are varied systematically, so this pair needn't be a known or workable etch.", "surface": "amorphous GaF₃. The reacting atom is one of the top Ga atoms, chosen for its low coordination. It starts with 5 F as neighbours, of which 1 F is terminal.", "notation": "Each energy is that of its equation's right side less the left, so it's negative where energy is released. What isn't in square brackets is a gas.", "series": [{"series": "On fluorides and fluorinated surfaces, a metal atom takes 2 HCOO in exchange for the surface's halide", "what_changes": "the surface", "here": "amorphous GaF₃"}, {"series": "On surfaces of GaF₃, a metal atom takes 2 HCOO in exchange for the surface's halide", "what_changes": "the face or the site", "here": "amorphous GaF₃"}, {"series": "On amorphous GaF₃, one Ga atom takes 2 of an anionic ligand in exchange for the surface's halide", "what_changes": "the ligand", "here": "HCOO"}, {"series": "On amorphous GaF₃, one Ga atom takes one HCOO after another", "what_changes": "their number", "here": 2}], "method": {"slab": "The slab is the lowest of 16 melts that were quenched within about 25 ps by the learned potential PET-MAD with D3(BJ). Both its sides were relaxed in r²SCAN+rVV10 before its lowest atoms were held. For this record DFT relaxed all but the 37 held atoms of the slab's 96 (Ga₂₄F₇₂), in a periodic cell of 11.80 by 11.80 Å at 90° (1.39 nm²) that is 30 Å high.", "dft": "Plane-wave PAW DFT in our DFT code, with a cutoff of 570 eV (around which the plane waves fade out), the Γ point alone, Gaussian smearing of 0.02 eV and a dipole correction. Each gas is one molecule in a box, at the same cutoff. Structures were converged on r²SCAN+rVV10's own forces, to 0.03 eV/Å unless a doubt says otherwise, by our optimiser, in which a learned potential only chooses the next point. Each energy is then a single point with a search for lower electronic states, magnetic ones included. The values in HSE06-D3(BJ), rev-vdW-DF2, RPBE and ωB97M-V are such single points on r²SCAN+rVV10's structures, and not those methods' own minima or saddles. RPBE has no dispersion term, so can put a state that dispersion binds, as it does a large adsorbed molecule, far too high.", "search": "Each changed surface was searched with the potential PET-MAD-S 1.6, learned from r²SCAN without spin, with D3(BJ) added, in 144 to 672 relaxations from random starts, short hot dynamics, ligands placed anew and hops of anions. Only forms in which every ligand is whole and bonded to the reacting atom, and no other metal atom has moved by over 1.6 Å, were counted. Those counts include a deeper search, from new starts and with more moves of anions, for the surface with 2 HCOO on its Ga atom and 2 F fewer and the surface without its Ga atom and 3 F. The vacancy was also searched without the limit on moves. Molecules' shapes and spins were searched with the learned potential OrbMol-v2. DFT relaxed the lowest one or few of each, and its own lowest is given. A lower form may exist."}, "known_errors": ["This sort missed our check against the temperatures at which chlorosilanes and TiCl₄ begin to etch fluoride powders, which tests only an order. Over 17 cases, the energy of an atom's whole removal from one flat face in r²SCAN+rVV10 put 28 of 38 like pairs (74%) in the measured order, where the mark was 75% and chance gives 50%. Those cases rest on seven slabs, and no other ligand or sort of surface was tested.", "A search with twice the effort and another seed led DFT to a form of one of the changed surfaces over 0.1 eV lower in 11 of 46 repeated cases (by up to 1.33 eV). Those repeats were made without any deeper search. On halides, slabs with 1.5 to 2.1 times the atoms changed 12 cases' energies by 0.076 eV on average (2.1% of their mean size), and by at most 0.22. VASP, on the same structures and where it found the same total moments, changed 26 cases' energies by 0.035 eV on average (1.3% of their mean size), and by at most 0.18. A finer k-mesh changed 24 cases' energies by 0.007 eV on average (0.2% of their mean size), and by at most 0.08.", "With two or more ligands on the atom, one search alone can miss a far lower form. ", "Molecules and crystals passed our check of the changes between like cases, against measured or tabulated enthalpies, which include the vibrations that these energies lack. r²SCAN+rVV10's mean errors, with their shares of the enthalpies' mean size, were 0.17 eV (5%) for 19 sublimations of halides, 0.10 eV (9%) for 13 gaseous dimers and adducts, 0.31 eV (33%) for 9 gas reactions that each exchange two to four F for Cl (half of it from InF₃ alone) and 0.33 eV (35%) for 4 reactions that form gaseous acetylacetonates. In the first two groups its values mostly lie above the enthalpies. On r²SCAN+rVV10's structures the four shares were 4, 8, 50 and 52% in HSE06-D3(BJ); 11, 10, 39 and 46% in rev-vdW-DF2; 43, 42, 41 and 53% in RPBE; 4, 5, 35 and 24% in ωB97M-V.", "Energies are electronic ones, extrapolated to no smearing, with no zero-point, thermal or entropy terms and no spin–orbit coupling. They hold for this slab and coverage, and the slab's size wasn't varied for this case.", "These are differences between minima. No barrier was calculated, nor any decomposition of the ligands, and each gas is the one written molecule, though some would condense or form larger ones."], "doubts": ["An amorphous surface has many unlike sites, and this is one site of one small model."], "values": [{"quantity": "energy to take up the last ligand from its acid", "definition": "[the surface with 1 HCOO on its Ga atom and 1 F fewer] + HCOOH → [the surface with 2 HCOO on its Ga atom and 2 F fewer] + HF", "eV": {"r²SCAN+rVV10": -0.28, "HSE06-D3(BJ)": -0.25, "rev-vdW-DF2": -0.21, "RPBE": 0.0, "ωB97M-V": -0.28}, "agreement": "The 4 methods with dispersion agree on the sign, and span 0.07 eV, or 25% of r²SCAN+rVV10's value."}, {"quantity": "energy for the atom to leave with its ligands", "definition": "[the surface with 2 HCOO on its Ga atom and 2 F fewer] → [the surface without its Ga atom and 3 F] + GaF(HCOO)₂", "eV": {"r²SCAN+rVV10": 3.21, "HSE06-D3(BJ)": 2.9, "rev-vdW-DF2": 2.51, "RPBE": 1.28, "ωB97M-V": 3.14}, "agreement": "The 4 methods with dispersion agree on the sign, and span 0.70 eV, or 22% of r²SCAN+rVV10's value. RPBE, without dispersion, has the same sign as r²SCAN+rVV10."}, {"quantity": "energy for the atom to leave as its plain halide", "definition": "[the starting surface] → [the surface without its Ga atom and 3 F] + GaF₃", "eV": {"r²SCAN+rVV10": 3.1, "HSE06-D3(BJ)": 2.78, "rev-vdW-DF2": 2.46, "RPBE": 1.69, "ωB97M-V": 2.98}, "agreement": "The 4 methods with dispersion agree on the sign, and span 0.64 eV, or 21% of r²SCAN+rVV10's value. RPBE, without dispersion, has the same sign as r²SCAN+rVV10."}, {"quantity": "energy of the whole removal from this site", "definition": "[the starting surface] + 2 HCOOH → [the surface without its Ga atom and 3 F] + GaF(HCOO)₂ + 2 HF", "eV": {"r²SCAN+rVV10": 2.49, "HSE06-D3(BJ)": 2.25, "rev-vdW-DF2": 1.99, "RPBE": 1.47, "ωB97M-V": 2.42}, "agreement": "The 4 methods with dispersion agree on the sign, and span 0.50 eV, or 20% of r²SCAN+rVV10's value. RPBE, without dispersion, has the same sign as r²SCAN+rVV10."}, {"quantity": "energy of the vacancy's healing", "definition": "[the surface without its Ga atom and 3 F] → [the surface without its Ga atom and 3 F, with its other metal atoms free to change sites]", "eV": {"HSE06-D3(BJ)": 0.04, "rev-vdW-DF2": -0.03, "RPBE": 0.35}}], "notes": ["The energies of leaving and removal are to the vacancy at the atom's own site. Adding the energy of healing gives them once its neighbours have moved."], "states": {"about": "All of these are r²SCAN+rVV10's, unless a key names another method. An atom's number is its place in the cell, and a bonded neighbour is any atom within about 1.3 times the sum of the covalent radii. A slab's gap and edges are those of the whole thin slab at its k-points, surface states and underside included, so they aren't the material's own. Where a molecule has no bound empty level, its LUMO is a state of its box. The dipole is the whole cell's, and is positive where its positive end is on top. Numbers differ from state to state. Positions are those of the reacting atom, its ligands and their bonded neighbours, or of the atoms around a vacancy, with the vacuum along +z.", "each": [{"state": "the starting surface", "formula": "Ga₂₄F₇₂", "bonded_neighbours_Å": {"Ga78": "F61 1.71, F7 1.83, F3 1.85, F26 1.97, F21 2.09"}, "bonds_that_tie_it_to_the_surface_Å": {"Ga78": [1.83, 1.85, 1.97, 2.09]}, "bader_charges_e": {"Ga78": 2.18}, "gap_eV": {"r²SCAN+rVV10": 4.3, "HSE06-D3(BJ)": 5.83}, "band_edges_from_the_vacuum_eV": {"r²SCAN+rVV10": {"highest_filled": -9.67, "lowest_empty": -5.37}, "HSE06-D3(BJ)": {"highest_filled": -10.86, "lowest_empty": -5.03}}, "dipole_e_Å": -0.21, "positions_Å": "F3 10.85 13.20 14.42; F7 8.50 12.63 12.60; F21 9.53 10.95 14.22; F26 8.63 14.87 13.99; F61 8.07 12.76 15.72; Ga78 9.02 12.97 14.32"}, {"state": "the surface with 1 HCOO on its Ga atom and 1 F fewer", "formula": "Ga₂₄CHO₂F₇₁", "other_starts_relaxed_by_dft_lie_higher_by_eV": [0.1, 0.24, 0.34], "bonded_neighbours_Å": {"Ga77": "F60 1.74, F7 1.87, F3 1.94, F21 1.96, O96 1.94"}, "bonds_that_tie_it_to_the_surface_Å": {"Ga77": [1.87, 1.94, 1.96]}, "ligands'_bonds_to_metal_atoms_Å": ["HCOO: O96–Ga77 1.94, O98–Ga91 1.89"], "rise_from_its_starting_place_Å": 0.24, "bader_charges_e": {"Ga77": 2.15, "O96": -1.2, "O98": -1.29, "sum over the ligands": -0.61}, "gap_eV": {"r²SCAN+rVV10": 4.5, "HSE06-D3(BJ)": 5.85}, "dipole_e_Å": 0.15}, {"state": "the surface with 2 HCOO on its Ga atom and 2 F fewer", "formula": "Ga₂₄C₂H₂O₄F₇₀", "other_starts_relaxed_by_dft_lie_higher_by_eV": [0.2], "bonded_neighbours_Å": {"Ga76": "F59 1.92, F3 1.93, F20 1.98, O95 1.94, O101 1.98, O99 2.03, C100 2.32"}, "bonds_that_tie_it_to_the_surface_Å": {"Ga76": [1.92, 1.93, 1.98]}, "ligands'_bonds_to_metal_atoms_Å": ["HCOO: O95–Ga76 1.94, O97–Ga90 1.87", "HCOO: O99–Ga76 2.03, C100–Ga76 2.32, O101–Ga76 1.98"], "rise_from_its_starting_place_Å": 0.45, "bader_charges_e": {"Ga76": 2.11, "O95": -1.23, "O97": -1.28, "O99": -1.21, "O101": -1.22, "sum over the ligands": -1.26}, "gap_eV": {"r²SCAN+rVV10": 3.93, "HSE06-D3(BJ)": 5.24}, "band_edges_from_the_vacuum_eV": {"r²SCAN+rVV10": {"highest_filled": -8.48, "lowest_empty": -4.55}, "HSE06-D3(BJ)": {"highest_filled": -9.42, "lowest_empty": -4.18}}, "dipole_e_Å": 0.39, "positions_Å": "F3 10.84 12.87 14.46; F20 9.47 10.65 14.23; F59 8.46 12.74 12.94; Ga76 8.97 12.49 14.77; Ga90 7.26 16.05 12.65; O95 8.88 14.18 15.71; C96 8.60 15.27 15.15; O97 8.45 15.35 13.91; H98 8.51 16.15 15.78; O99 8.93 11.61 16.60; C100 7.69 11.47 16.42; O101 7.17 11.87 15.33; H102 7.06 11.00 17.19"}, {"state": "HCOOH", "formula": "CH₂O₂", "bonded_neighbours_Å": {"H1": "O2 0.97"}, "bader_charges_e": {"H1": 0.59, "O4": -1.21}}, {"state": "HF", "formula": "HF", "bonded_neighbours_Å": {"H1": "F2 0.92"}, "bader_charges_e": {"H1": 0.72, "F2": -0.72}}, {"state": "the surface without its Ga atom and 3 F", "formula": "Ga₂₃F₆₉", "other_starts_relaxed_by_dft_lie_higher_by_eV": [0.23, 0.3, 0.41, 0.44], "bonded_neighbours_Å": {"F7": "Ga89 1.86, Ga78 1.90", "Ga89": "F20 1.72, F7 1.86, F27 1.88, F69 1.89, F19 1.99", "F20": "Ga89 1.72", "Ga85": "F19 1.84, F14 1.89, F2 1.89, F27 1.91, F42 1.91, F36 1.92", "F58": "Ga88 1.86, Ga91 2.01", "Ga88": "F58 1.86, F56 1.89, F51 1.90, F52 1.90, F45 1.91, F43 1.96", "Ga92": "F10 1.86, F34 1.87, F14 1.88, F21 1.88, F68 1.89, F35 1.91", "Ga91": "F3 1.72, F35 1.82, F56 1.90, F9 1.92, F58 2.01"}, "gap_eV": {"r²SCAN+rVV10": 4.92, "HSE06-D3(BJ)": 6.46}, "dipole_e_Å": 0.08, "positions_Å": "F7 -3.28 12.75 12.70; F20 -2.81 10.22 14.37; F58 -3.28 16.38 13.69; Ga85 0.28 12.53 12.82; Ga88 -4.76 16.15 12.58; Ga89 -2.33 11.18 13.03; Ga91 -2.24 17.69 12.59; Ga92 -0.26 15.35 10.89"}, {"state": "GaF(HCOO)₂", "formula": "GaC₂H₂O₄F", "bonded_neighbours_Å": {"Ga1": "F2 1.73, O7 1.97, O5 1.97, O3 2.03, O9 2.04, C8 2.32, C4 2.32"}, "bader_charges_e": {"Ga1": 2.0, "F2": -0.72, "O3": -1.22, "O5": -1.21, "O7": -1.21, "O9": -1.22}, "homo_lumo_gap_eV": {"r²SCAN+rVV10": 6.16, "HSE06-D3(BJ)": 7.54}, "positions_Å": "Ga1 8.39 8.86 8.00; F2 9.02 9.28 6.44; O3 8.33 6.83 8.08; C4 7.08 6.95 8.10; O5 6.57 8.11 8.08; H6 6.43 6.07 8.12; O7 9.56 9.17 9.56; C8 8.96 10.28 9.75; O9 8.03 10.61 8.98; H10 9.27 10.92 10.58"}, {"state": "GaF₃", "formula": "GaF₃", "bonded_neighbours_Å": {"Ga1": "F4 1.72, F2 1.72, F3 1.72"}, "bader_charges_e": {"Ga1": 2.07, "F4": -0.69}}, {"state": "the surface without its Ga atom and 3 F, with its other metal atoms free to change sites", "formula": "Ga₂₃F₆₉", "other_starts_relaxed_by_dft_lie_higher_by_eV": [0.0, 0.36, 0.37, 0.51], "bonded_neighbours_Å": {"F3": "Ga85 1.89, Ga89 1.92", "F7": "Ga89 1.87, Ga78 1.89", "Ga89": "F20 1.72, F7 1.87, F36 1.90, F3 1.92, F69 1.92", "F20": "Ga89 1.72", "F58": "Ga88 1.88, Ga91 1.97", "Ga88": "F58 1.88, F51 1.88, F56 1.90, F45 1.91, F52 1.92, F43 1.93", "Ga79": "F36 1.85, F32 1.90, F48 1.90, F33 1.91, F19 1.94, F27 2.00", "Ga92": "F34 1.86, F10 1.87, F21 1.87, F14 1.88, F68 1.88, F35 1.92"}, "gap_eV": {"r²SCAN+rVV10": 4.79, "HSE06-D3(BJ)": 6.33}, "dipole_e_Å": 0.28}]}, "run_times": ["r²SCAN+rVV10 relaxation in our DFT code, with the learned potential PET-MAD choosing the steps, 19 runs (92 to 102 atoms): 38 to 226 s each on 16 vCPUs (AMD EPYC, Intel Xeon).", "r²SCAN+rVV10 single point in our DFT code, with a search for lower electronic states, 19 runs (92 to 102 atoms): 47 to 326 s each on 16 vCPUs (AMD EPYC, AMD EPYC 9755, Intel Xeon, Intel Xeon 6975P-C).", "search for low forms with the learned potential PET-MAD and D3(BJ), 8 runs (92 to 102 atoms): 810 to 5,409 s each on 16 vCPUs (AMD EPYC, Intel Xeon).", "rev-vdW-DF2 single point in our DFT code, with a search for lower electronic states, 5 runs (92 to 102 atoms): 33 to 137 s each on 16 vCPUs (AMD EPYC, Intel Xeon).", "RPBE single point in our DFT code, with a search for lower electronic states, 5 runs (92 to 102 atoms): 43 to 85 s each on 16 vCPUs (Intel Xeon, Intel Xeon 6975P-C).", "HSE06-D3(BJ) single point in our DFT code, with a search for lower electronic states, 4 runs (92 to 102 atoms): 14 to 27 s each on one H100.", "ωB97M-V single point in our DFT code, with a search for lower electronic states, 4 runs (92 to 102 atoms): 26 to 45 s each on one H100.", "HSE06-D3(BJ) single point in our DFT code, with a search for lower electronic states (99 atoms): 376 s on 16 vCPUs (AMD EPYC 9755).", "ωB97M-V single point in our DFT code, with a search for lower electronic states (99 atoms): 1,020 s on 16 vCPUs (AMD EPYC).", "search for a molecule's low forms with the learned potential OrbMol-v2, 4 runs (2 to 10 atoms): 11 to 16 s each on 8 vCPUs (AMD EPYC).", "r²SCAN+rVV10 relaxation of a molecule in our DFT code, with the learned potential OrbMol-v2 choosing the steps, 4 runs (2 to 10 atoms): 12 to 23 s each on 16 vCPUs (AMD EPYC).", "r²SCAN+rVV10 single point of a molecule in our DFT code, with a search for lower electronic states, 4 runs (2 to 10 atoms): 29 to 41 s each on 8 vCPUs (AMD EPYC).", "rev-vdW-DF2 single point of a molecule in our DFT code, with a search for lower electronic states, 4 runs (2 to 10 atoms): 18 to 29 s each on 8 vCPUs (AMD EPYC).", "RPBE single point of a molecule in our DFT code, with a search for lower electronic states, 4 runs (2 to 10 atoms): 9 to 18 s each on 8 vCPUs (AMD EPYC).", "HSE06-D3(BJ) single point of a molecule in our DFT code, with a search for lower electronic states, 3 runs (2 to 5 atoms): 19 to 28 s each on 8 vCPUs (AMD EPYC).", "ωB97M-V single point of a molecule in our DFT code, with a search for lower electronic states, 3 runs (2 to 5 atoms): 61 to 72 s each on 8 vCPUs (AMD EPYC).", "HSE06-D3(BJ) single point of a molecule in our DFT code, with a search for lower electronic states (10 atoms): 9 s on one H200.", "ωB97M-V single point of a molecule in our DFT code, with a search for lower electronic states (10 atoms): 17 s on one H200."]}